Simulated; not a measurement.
{"formula": "BaAl2Te4", "space_group": "P4/nbm", "property": "surface energy and band edges", "of": {"face": "(1 1 0)", "termination": "half a plane of Ba, with Te at 0.99 Å beneath it as cut"}, "method": {"name": "r²SCAN+rVV10 on a slab, with HSE06 for the band edges that are marked so", "program": "dft", "known_error": "In our tests on ten faces, ionisation energies were on average 0.4 eV off in HSE06 and 0.8 in r²SCAN, and up to 1.1 and 1.7 too low (MgO), and seven faces' affinities 0.3 and 0.4 eV off on average, and up to 0.9 and 1.2; the surface energy is untested."}, "notes": ["The cut leaves half of one plane on each side, and a face that ends in a whole plane can have very different values.", "The cut breaks 9.9 Ba–Te (3.60 Å) bonds per nm², for the two new faces together.", "The slab is bare and stoichiometric. A learned potential (PET-OMat) chose its cut and starting positions, from which r²SCAN+rVV10 relaxed it, with its middle held. A reconstruction may have been missed.", "The remaining notes are on the crystal's structure and ground state.", "The gap in r²SCAN+rVV10 is typically 20 to 30% too narrow, by our tests.", "With spin–orbit coupling a gap in r²SCAN+rVV10 is usually too narrow, so it needn't be nearer the real one than the gap without."], "values": {"surface_energy_J_per_m2": 0.44, "ionisation_energy_eV": 4.06, "electron_affinity_eV": 2.12, "ionisation_energy_hse06_eV": 4.24, "electron_affinity_hse06_eV": 1.98, "gap_at_face_eV": 1.93, "tensile_surface_stress_averaged_over_directions_N_per_m": -0.1, "outer_atoms_move_out_from_slab_middle_A": {"Ba": -0.56}}, "structure": {"origin_choice": 2, "cell": {"a": 8.551, "c": 6.709}, "sites": [["Ba", "2a", 0.25, 0.25, 0], ["Al", "2c", 0.75, 0.25, 0], ["Al", "2d", 0.75, 0.25, 0.5], ["Te", "8m", 0.0821, 0.9179, 0.2513]], "relaxed_in": "r²SCAN+rVV10", "starting_structure": "a measured one from the Crystallography Open Database", "slab": {"atoms": 84, "thickness_A": 18.1, "surface_cell": {"a": 12.09, "b": 13.42, "gamma": 90.0}}}, "ground_state": {"method": "r²SCAN+rVV10", "program": "dft", "energy_above_hull_meV_per_atom": 0, "magnetic_order": "none"}, "notes_on_the_results": {"notes": ["The values leave out spin–orbit coupling, which takes the crystal's gap from 1.93 to 1.69 eV, and can move both band edges."]}, "run_times": {"this_property": ["The learned potential PET-OMat, first guess at the structure, which DFT may not use (14 atoms): 12 s on 4 vCPUs (AMD EPYC).", "The learned potential PET-OMat, screening and relaxations of candidate slabs, 3 runs (at most 128 atoms): from 42 s (1 face) to 7.6 min (12 faces) on 16 vCPUs, summing to 9.3 min.", "r²SCAN+rVV10 relaxation in a fixed cell, 7 runs (cell with vacuum): from 26 s (42 atoms, 3 k-points, 5 steps) to 97 s (84 atoms, 4 k-points, 4 steps) on 16 vCPUs (AMD EPYC), summing to 6.5 min.", "r²SCAN+rVV10 single point, 8 runs (cell with vacuum): from 15 s (28 atoms, 9 k-points) to 77 s (70 atoms, 6 k-points) on 16 vCPUs (AMD EPYC), summing to 5.8 min.", "r²SCAN+rVV10 single point, 5 runs: from 7 s (14 atoms, 3×3×3 k-mesh) to 45 s (56 atoms, 1 k-point, cell with vacuum) on 4 vCPUs (AMD EPYC), summing to 2.0 min.", "r²SCAN+rVV10 single point with band energies, 3 runs (cell with vacuum): from 56 s (42 atoms, 9 k-points, bands at 20 k-points) to 3.5 min (84 atoms, 4 k-points, bands at 12 k-points) on 16 vCPUs (AMD EPYC), summing to 6.9 min.", "r²SCAN+rVV10 single point with band energies, 2 runs (14 atoms, bands at 1 k-point): 8 s (36 k-points) and 8 s (3×3×3 k-mesh) on 4 vCPUs (AMD EPYC).", "HSE06 single point with band energies (14 atoms, 36 k-points, bands at 1 k-point): 29 s on 16 vCPUs (AMD EPYC).", "HSE06 single point, 3 runs (cell with vacuum): from 4.8 min (56 atoms, 1 k-point) to 16 min (42 atoms, 2 k-points) on 16 vCPUs (AMD EPYC), summing to 31 min.", "Together these used 16 vCPU-hours.", "These runs were for 4 cuts of its faces together."]}}